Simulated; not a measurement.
{"formula": "Ta2S", "space_group": "Pbcm", "property": "surface energy and work function", "of": {"face": "(0 0 1)", "terminations": ["S, with Ta at 1.39 Å beneath it as cut", "Ta, with S at 0.11 Å beneath it as cut"]}, "method": {"name": "r²SCAN on a slab", "program": "dft", "known_error": "In our r²SCAN tests, work functions were 0.2 eV too low on average and up to 0.7 (37 faces of 16 crystals), and five elements' mean surface energies within 21% of measurement; compounds' are untested."}, "notes": ["The surface stress is rough: in our test on one face of a metal, it went from 0.8 to 1.9 N/m with the mesh and the thickness.", "The cut breaks 14.5 Ta–S (2.50 to 2.61 Å) and 9.6 Ta–Ta (3.22 to 3.32 Å) bonds per nm², for the two new faces together.", "The slab's two sides differ, so its energy and stress are their means, and any pair of numbers is in the order of the terminations.", "The slab is bare and stoichiometric. A learned potential (PET-OMat) chose its cut and starting positions, from which r²SCAN relaxed it, with its middle held. A reconstruction may have been missed, and no other thickness was tried.", "The values leave out spin–orbit coupling."], "structure": {"cell": {"a": 7.387, "b": 5.616, "c": 15.252}, "sites": [["Ta", "4d", 0.0088, 0.1329, 0.25], ["Ta", "4d", 0.3498, 0.8718, 0.25], ["Ta", "8e", 0.0956, 0.6045, 0.5908], ["Ta", "8e", 0.2822, 0.1043, 0.6544], ["S", "4c", 0.1778, 0.25, 0], ["S", "8e", 0.4126, 0.7334, 0.5982]], "relaxed_in": "r²SCAN", "starting_structure": "a measured one from the Crystallography Open Database", "slab": {"atoms": 36, "thickness_A": 15.3, "surface_cell": {"a": 5.62, "b": 7.39, "gamma": 90.0}}}, "values": {"mean_surface_energy_J_per_m2": 0.74, "work_function_eV": [4.93, 4.29], "mean_tensile_surface_stress_averaged_over_directions_N_per_m": 1.5, "outer_atoms_move_out_from_slab_middle_A": [{"S": -0.1}, {"Ta": -0.12}]}, "ground_state": {"method": "r²SCAN", "program": "dft", "energy_above_hull_meV_per_atom": 27, "magnetic_order": "none"}, "notes_on_the_results": {"notes": ["Another cut of this face gives 0.7 J/m².", "The remaining notes are on the crystal's structure and ground state.", "An estimate puts this formula's other structure higher. It rests on a stored DFT result in the DFT code's r²SCAN+rVV10, shifted by a fit to the scale of the DFT code's r²SCAN. Only the shift depends on a structure that a learned potential relaxed."]}, "run_times": {"this_property": ["The learned potential PET-OMat, first guess at the structure, which DFT may not use (36 atoms): 16 s on 4 vCPUs (AMD EPYC).", "The learned potential PET-OMat, screening and relaxations of candidate slabs, 4 runs: from 1.8 min (at most 112 atoms, 1 face) to 4.8 min (at most 112 atoms, 12 faces) on 16 vCPUs, summing to 13 min.", "r²SCAN relaxation in a fixed cell, 4 runs (cell with vacuum): from 43 s (36 atoms, 35 k-points, 6 steps) to 2.5 min (72 atoms, 21 k-points, 7 steps) on 16 vCPUs (AMD EPYC), summing to 5.3 min.", "r²SCAN single point, 2 runs (36 atoms): 2.9 min (400 k-points) and 3.3 min (80 k-points, cell with vacuum) on 4 vCPUs.", "r²SCAN single point, 5 runs: from 58 s (36 atoms, 360 k-points) to 1.9 min (72 atoms, 40 k-points, cell with vacuum) on 16 vCPUs, summing to 7.2 min.", "Together these used 7.2 vCPU-hours.", "These runs were for 4 cuts of its faces together."]}}